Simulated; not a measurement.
{"formula": "BaCa(CO3)2", "space_group": "P321", "property": "spin–orbit splittings at the band edges", "method": {"name": "r²SCAN with spin–orbit coupling", "program": "dft", "known_error": "In our tests on 11 semiconductors with no atom heavier than tellurium, r²SCAN's split-off energies were typically 5% under the measured ones (in Carrier and Wei, arXiv:cond-mat/0403409), while its gaps are usually too narrow, and its spin splittings have had only one test against measurement (Sakano et al., arXiv:1205.3005)."}, "notes": ["The bands, and so the gap, were made self-consistent with spin–orbit coupling, with no atom moved.", "The remaining notes are on the crystal's structure and ground state.", "The gap in r²SCAN is typically 20 to 30% too narrow, by our tests."], "values": {"r²SCAN_gap_without_the_coupling_eV": 4.79, "r²SCAN_gap_with_the_coupling_eV": 4.79, "valence_top_at": "A", "conduction_bottom_at": "Γ", "valence_spin_splitting_meV": 0, "valence_spin_splitting_coefficient_α_eV_Å": "under 0.05", "conduction_spin_splitting_meV": 0, "conduction_spin_splitting_coefficient_α_eV_Å": "under 0.05"}, "structure": {"cell": {"a": 8.69, "c": 6.125}, "sites": [["Ba", "3e", 0.3122, 0, 0], ["Ca", "3f", 0.6387, 0, 0.5], ["C", "2c", 0, 0, 0.2656], ["C", "2d", "1/3", "2/3", 0.1833], ["C", "2d", "1/3", "2/3", 0.6439], ["O", "6g", 0.0051, 0.8547, 0.2593], ["O", "6g", 0.1791, 0.6539, 0.1807], ["O", "6g", 0.1902, 0.5139, 0.6401]], "relaxed_in": "r²SCAN", "starting_structure": "a measured one from the Crystallography Open Database"}, "ground_state": {"method": "r²SCAN", "program": "dft", "energy_above_hull_meV_per_atom": 0, "magnetic_order": "none"}, "notes_on_the_results": {"notes": ["Without the coupling, neither edge is a threefold level that lies clear of the other bands, so no split-off energy is given.", "Spins at the valence edge: the band's two branches lie within 1 meV of each other. Near A they have no splitting that is linear in k, or one with a coefficient under 0.05 eV Å.", "Spins at the conduction edge: the band's two branches lie within 1 meV of each other. Near Γ they have no splitting that is linear in k, or one with a coefficient under 0.05 eV Å."]}, "run_times": {"this_property": ["r²SCAN+SOC single point with band energies (30 atoms, 36 k-points, with a search for the band edges over many further k-points): 85 s on 16 vCPUs (AMD EPYC)."]}}